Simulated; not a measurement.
{"formula": "Ca2HfTiN4", "space_group": "P2/m", "property": "phonon spectrum", "method": {"name": "harmonic phonons by finite displacements in r²SCAN", "program": "Our DFT code for the forces and phonopy 4.13 for the interpolation, with our own scripts for the force constants and sums", "known_error": "In our tests of r²SCAN, 11 of 136 crystals with a measured structure had an imaginary mode, and in 7 crystals whose lowest mode was at 20i to 73i cm⁻¹, VASP's lay within 9 cm⁻¹ of it."}, "notes": ["The force constants are from frozen waves at 12 distinct wavevectors, on a superlattice that is at least 11 Å across.", "The LO–TO splitting is from Born charges and ε∞ found by perturbation theory in our DFT code with r²SCAN.", "The zone's boundary is listed only where a wave doubles the cell.", "The dispersion's lines are in the reciprocal axes of the conventional cell, and run from Γ up to the wave that doubles the primitive cell. A point with * is interpolated, which is least sure for the lowest branches, and can make a real mode imaginary. At ζ = 0 the longitudinal modes have their shift for that direction.", "A negative frequency is an imaginary one.", "Wavevectors q are in the reciprocal axes of the conventional cell.", "The values leave out spin–orbit coupling."], "caution": "Some of these results are doubtful; see the notes after them.", "structure": {"cell": {"a": 5.544, "b": 3.209, "c": 5.821, "beta": 108.5}, "sites": [["Ca", "1a", 0, 0, 0], ["Ca", "1e", 0.5, 0.5, 0], ["Hf", "1f", 0, 0.5, 0.5], ["Ti", "1g", 0.5, 0, 0.5], ["N", "2m", 0.244, 0, 0.7109], ["N", "2n", 0.2705, 0.5, 0.2919]], "relaxed_in": "r²SCAN", "starting_structure": "a calculated one from the Alexandria database"}, "values": {"has_imaginary_modes": true, "most_imaginary_frequency_cm-1": -231, "most_imaginary_at": "Γ", "highest_frequency_cm-1": 679, "optical_frequencies_at_gamma_cm-1": [-231, -89, 122, 135, 206, 220, 246, 254, 264, 316, 370, 375, 375, 396, 406, 440, 498, 504, 554, 610, 674], "frequencies_at_zone_boundary_cm-1": {"q = (0, 0, 1/2)": [-207, -42, 84, 119, 166, 166, 184, 216, 237, 237, 252, 314, 322, 340, 373, 400, 416, 453, 494, 504, 543, 604, 630, 676], "q = (1/2, 0, 1/2)": [-203, 94, 123, 146, 181, 182, 187, 222, 262, 262, 285, 285, 303, 351, 354, 392, 405, 415, 504, 507, 541, 593, 632, 666], "q = (1/2, 0, 0)": [-195, 85, 99, 133, 164, 189, 192, 242, 250, 276, 284, 290, 332, 344, 352, 403, 405, 443, 497, 519, 572, 576, 630, 673], "q = (1/2, 1/2, 1/2)": [-183, -71, -44, 120, 204, 207, 222, 231, 265, 290, 322, 359, 363, 385, 393, 393, 398, 437, 493, 499, 545, 548, 602, 679], "q = (1/2, 1/2, 0)": [-162, 32, 105, 137, 203, 223, 248, 258, 273, 282, 337, 339, 362, 381, 398, 412, 438, 483, 498, 499, 542, 560, 581, 659], "q = (0, 1/2, 0)": [-113, 121, 151, 208, 220, 242, 252, 258, 262, 273, 310, 322, 372, 376, 421, 433, 458, 474, 517, 518, 534, 543, 577, 660], "q = (0, 1/2, 1/2)": [-96, 130, 143, 187, 206, 208, 233, 269, 269, 310, 317, 323, 358, 369, 378, 448, 453, 454, 512, 513, 544, 568, 574, 650]}, "dispersion_cm-1": {"(ζ, 0, 0)": {"ζ = 0": [-231, 0, 0, 0, 104, 135, 158, 220, 237, 254, 260, 316, 363, 375, 375, 396, 406, 420, 498, 504, 544, 610, 624, 674], "ζ = 1/8*": [-226, 37, 37, 57, 110, 140, 165, 219, 241, 257, 260, 317, 361, 372, 375, 399, 406, 421, 494, 498, 551, 609, 625, 675], "ζ = 1/4*": [-213, 66, 69, 109, 124, 153, 185, 213, 251, 261, 266, 320, 342, 366, 370, 405, 410, 428, 484, 498, 561, 604, 627, 675], "ζ = 3/8*": [-200, 80, 91, 130, 149, 173, 204, 219, 247, 274, 278, 308, 331, 353, 357, 405, 408, 440, 497, 501, 567, 590, 629, 674], "ζ = 1/2": [-195, 85, 99, 133, 164, 189, 192, 242, 250, 276, 284, 290, 332, 344, 352, 403, 405, 443, 497, 519, 572, 576, 630, 673]}, "(0, ζ, 0)": {"ζ = 0": [-89, -82, 0, 0, 0, 122, 165, 206, 222, 246, 264, 316, 370, 375, 375, 376, 396, 440, 498, 504, 554, 610, 615, 674], "ζ = 1/8*": [-45, 57, 75, 90, 120, 128, 186, 205, 241, 252, 274, 313, 351, 363, 378, 391, 430, 448, 502, 503, 550, 598, 620, 665], "ζ = 1/4": [-21, 98, 115, 159, 173, 202, 213, 237, 259, 281, 300, 316, 331, 338, 382, 411, 463, 489, 505, 509, 541, 572, 613, 655], "ζ = 3/8*": [-89, 115, 141, 196, 210, 217, 250, 251, 281, 288, 301, 313, 348, 362, 401, 427, 467, 499, 503, 511, 537, 560, 585, 659], "ζ = 1/2": [-113, 121, 151, 208, 220, 242, 252, 258, 262, 273, 310, 322, 372, 376, 421, 433, 458, 474, 517, 518, 534, 543, 577, 660]}, "(0, 0, ζ)": {"ζ = 0": [-231, -87, 0, 0, 0, 129, 135, 208, 220, 248, 254, 302, 367, 374, 375, 396, 406, 406, 498, 504, 544, 610, 627, 674], "ζ = 1/8*": [-227, -77, 34, 39, 61, 136, 139, 211, 219, 248, 252, 303, 368, 374, 375, 395, 404, 407, 498, 504, 544, 610, 628, 674], "ζ = 1/4*": [-219, -59, 62, 81, 112, 148, 157, 217, 217, 247, 248, 304, 357, 369, 374, 396, 411, 416, 496, 504, 543, 609, 629, 675], "ζ = 3/8*": [-211, -47, 79, 110, 148, 160, 181, 216, 226, 240, 251, 308, 337, 350, 373, 399, 414, 441, 495, 504, 543, 606, 629, 675], "ζ = 1/2": [-207, -42, 84, 119, 166, 166, 184, 216, 237, 237, 252, 314, 322, 340, 373, 400, 416, 453, 494, 504, 543, 604, 630, 676]}}, "density_of_states": {"bin_width_cm-1": 40, "percent_of_modes": [1, 2, 5, 5, 5, 9, 8, 8, 8, 7, 6, 6, 8, 5, 5, 3, 4], "percent_imaginary": 3.7}, "mean_frequency_cm-1": null, "zero_point_energy_meV_per_atom": null, "vibrational_entropy_J_per_K_mol_atoms": null, "isochoric_heat_capacity_J_per_K_mol_atoms": null}, "ground_state": {"method": "r²SCAN", "program": "our DFT code", "energy_above_hull_meV_per_atom": 37, "magnetic_order": "none"}, "notes_on_the_results": {"notes": ["There are imaginary modes at 9 of the 12 wavevectors that were calculated. The lowest calculated mode is 231i cm⁻¹ at Γ. It has 60% of its kinetic energy on Ti and 37% on N, and moves the atoms mostly along b. So the crystal would distort at 0 K, unless zero-point motion prevents it. Heat can make such a structure stable, which harmonic phonons can't show.", "The optical frequencies at Γ are without the shift of the longitudinal modes, which takes none above the highest.", "The sums over the modes don't count as values, since they need every mode to be real. With every imaginary mode, which is 3.7% of all, taken as a real one of the same size, the sums over the zone give a mean frequency of 341 cm⁻¹, a zero-point energy of 63.5 meV per atom, and at 298 K an entropy of 19.7 and a heat capacity of 19.5 J/(K·mol of atoms). The lowest gap in the spectrum runs from 638 to 650 cm⁻¹.", "The remaining notes are on the crystal's structure and ground state.", "In r²SCAN, a gap as narrow as this crystal's is often half the real one, or less."]}, "run_times": {"this_property": ["Our DFT code, r²SCAN single point (8 atoms, 640 k-points): 24 s on 4 vCPUs (AMD EPYC).", "Our DFT code, r²SCAN single point, 102 runs: from 11 s (8 atoms, 640 k-points) to 68 s (32 atoms, 160 k-points) on 16 vCPUs (AMD EPYC), summing to 53 min.", "Our DFT code, r²SCAN DFPT permittivity and Born charges with their ground state (8 atoms, 384 k-points, further k-points of its own for the field's response): 71 s on 16 vCPUs (AMD EPYC).", "phonopy, phonon spectrum and thermal properties from given force constants (8 atoms): 3 s on 4 vCPUs (AMD EPYC).", "phonopy, phonon density of states from given force constants (8 atoms): 2 s on 4 vCPUs (AMD EPYC).", "phonopy, phonon dispersion from given force constants (8 atoms): 2 s on 4 vCPUs (AMD EPYC).", "Together these used 14 vCPU-hours."]}}